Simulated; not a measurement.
{"formula": "CdSe", "space_group": "F-43m", "property": "point defect", "of": {"defect": "Cd vacancy"}, "method": {"name": "HSE06 supercell at one k-point, with the atoms held where r²SCAN+rVV10 left them after a search in PBEsol, and corrected for its size", "program": "VASP 6.6.1, with our DFT code for the band gap and the permittivities, and pydefect 0.10.1 for the correction", "known_error": "This sort of defect wasn't checked systematically, but donors' levels deeper than 0.1 eV were 0.3 eV from measured ones on average, and anion vacancies' 0.5 eV; it binds localised holes less deeply than our study in r²SCAN, by up to 2 eV in the widest gaps."}, "notes": ["Charges from +4 to −2 were calculated, in a supercell of 54 atoms whose images lie 12.9 Å apart. There, at one mean-value k-point, away from Γ, VASP relaxed 28 defect structures with PBEsol, and then, with r²SCAN+rVV10, the best at each charge that the defect held. A relaxation stops, often at its first step in the second functional, once it is predicted to gain under 4 meV more in the first or 8 meV in the second, and that gain is counted. One that runs out of steps may have up to 50 meV left. The size correction (after Kumagai and Oba) uses a static permittivity of 9.9.", "At a charge of 0 or above, the vacancy's holes can bond the anions around it in many ways. So further starting structures brought those anions together, or moved one towards the empty site. The most promising new structures, if any, were also relaxed in r²SCAN+rVV10, and count where it finds them clearly lower. A still lower one isn't ruled out."], "caution": "Some of these results are doubtful; see the notes after them.", "structure": {"cell": {"a": 6.101}, "sites": [["Cd", "4a", 0, 0, 0], ["Se", "4c", 0.25, 0.25, 0.25]], "relaxed_in": "r²SCAN+rVV10", "starting_structure": "a calculated one from the Materials Project"}, "values": {"host_band_gap_eV": 1.52, "stable_charges": [2, -1, -2], "further_charges_may_be_stable": true, "transition_levels": [{"charges": "+2/-1", "above_valence_band_eV": 0.68, "below_conduction_band_eV": 0.85}, {"charges": "-1/-2", "above_valence_band_eV": 0.69, "below_conduction_band_eV": 0.83}]}, "ground_state": {"method": "r²SCAN+rVV10", "program": "our DFT code", "energy_above_hull_meV_per_atom": 0, "magnetic_order": "none"}, "notes_on_the_results": {"notes": ["VASP then ran HSE06 on seven of the defect's structures and on the perfect cell, with the atoms held. Those are the states that were stable in r²SCAN or might become so, and the hybrid hasn't tested any other charge. The valence-band top is the perfect cell's highest level, moved by r²SCAN's step from its k-point to the true top, and the gap of 1.5 eV is HSE06's by our DFT code.", "A hybrid can put a charge's structures and spins in another order than r²SCAN+rVV10 does, and tends to favour bonds between anions. So any other one that r²SCAN+rVV10 had relaxed was to be repeated too, if by r²SCAN+rVV10's differences of energy it would come within 0.2 eV of being stable in HSE06, within 0.5 eV at a charge that HSE06 hadn't yet run, or within 0.8 eV where it has more such bonds than r²SCAN+rVV10's choice. That added one run, at a charge of 0, but that changes none of the stable states.", "As the Fermi level rises through the gap, the defect's charge goes from +2 to −1, then −2. (+2/−1) lies 0.68 eV above the valence-band top and 0.85 eV below the conduction-band bottom. It takes more than one electron at once (negative U), and there the charge +1 lies 0.46 eV higher and 0 lies 0.04 eV higher. (−1/−2) lies 0.69 eV above the valence-band top and 0.83 eV below the conduction-band bottom.", "Counting from the valence-band top, the study from r²SCAN+rVV10's energies, in the same gap, has (+2/−1) unsettled at 0.34 eV; (−1/−2) at 0.97 eV. That study's energy at a charge of −1 isn't plain r²SCAN's, whose self-interaction tends to spread a carrier. The trapped hole's energy is taken from its orbital, as calculated in the same structure without that carrier. Not all of that study's levels are settled.", "At a charge of −2, its 4 nearest Se (at first 2.64 Å away) move about 0.25 Å inwards. At a charge of −1, with one unpaired electron and 67% of the atoms' spin on one Se, its 4 nearest Se (at first 2.64 Å away) move by up to 0.3 Å outwards and 0.4 Å inwards. At a charge of +2, one Se atom nearby moves 3.3 Å, into the empty site, and then has 3 Se at 2.52 to 2.62 Å.", "With self-interaction taken out, the study in r²SCAN traps a hole 0.97 eV from the valence-band top, at a charge of −1. Methods can differ by half an eV or more on such a carrier, even on one structure.", "At a charge of +2 it has in effect become Se on Cd's site beside a vacancy of Se. No barrier to that change was calculated, so a plain vacancy may persist, with other levels. Only the nearest neighbours are listed, so longer bonds may be left out.", "The remaining notes are on the crystal's structure and ground state.", "At its size, the gap in r²SCAN+rVV10 is typically 20 to 40% too narrow, by our tests, and can be under half the real one."]}, "run_times": {"this_property": ["Our DFT code, r²SCAN single point, 2 runs (2 atoms): 3 s (6×6×6 k-mesh) and 4 s (9×9×9 k-mesh) on 4 vCPUs (Intel Xeon).", "Our DFT code, r²SCAN single point with band energies, 3 runs (2 atoms): from 3 s (6×6×6 k-mesh, bands at 2 k-points) to 4 s (7×7×7 k-mesh, bands at 4 k-points) on 4 vCPUs, summing to 11 s.", "Our DFT code, HSE06 single point with band energies (2 atoms, 7×7×7 k-mesh, bands at 1 k-point): 12 s on 16 vCPUs (AMD EPYC).", "Our DFT code, r²SCAN DFPT Γ-point phonons, permittivity and Born charges with their ground state (2 atoms, 7×7×7 k-mesh, 10×10×10 k-mesh for the density and further k-points of its own for the field's response): 19 s on 4 vCPUs (AMD EPYC).", "pydefect, finite-size charge corrections, 46 runs: 2 to 3 s each on 4 vCPUs, summing to 1.8 min.", "Its runs, timed or not, include those on the perfect crystal, and the semilocal search for the defect's structures."]}}